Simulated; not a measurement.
{"formula": "TaCoRhPd", "space_group": "Pmmm", "property": "magnetocrystalline anisotropy and orbital moments", "method": {"name": "r²SCAN with spin–orbit coupling, in the projected form, by second variation, summed by tetrahedra", "program": "dft", "known_error": "On 20 ferromagnetic metals in our tests, given their measured structures and orders, it had the measured easy direction for 16 and the anisotropy constant within a factor of two for 10, but another order can reverse its sign. r²SCAN has no unique form for spins that can tilt. On 60 random magnets with small cells, in the DFT code but with smearing, older PAW data and coarser k-meshes, the spin–orbit part in its multicollinear form, which we trust less, differed from the projected form's by a median of 21%, and had the other sign for 6. In the projected form, second variation came within 10% of self-consistent runs for 56 of the 58 of those that had both."}, "notes": ["With so heavy an element, second variation can be a third off a self-consistent result.", "The anisotropy is for 0 K, and includes the dipolar energy. We haven't tested the orbital moments against measurements.", "The remaining notes are on the crystal's structure and ground state.", "r²SCAN puts the magnetic metals Cr, Fe and Co too low in energy beside many of their compounds, so one that has been made can seem unstable, most of all where that element is among its competing phases.", "r²SCAN can give a metal moments that are too large, or that the real one lacks, and can choose the wrong order."], "values": {"anisotropy_constant_MJ_per_m3": 0.99, "anisotropy_energy_meV_per_magnetic_atom": 0.35, "easy_axis": "b", "hard_axis": "a", "direction_is_clear_of_the_k_point_error": true, "orbital_moments_μB": {"spins along b": {"Ta": -0.006, "Co": 0.088}, "spins along c": {"Ta": 0.002, "Co": 0.06}}}, "structure": {"cell": {"a": 3.743, "b": 3.822, "c": 3.918}, "sites": [["Ta", "1a", 0, 0, 0], ["Co", "1d", 0.5, 0, 0.5], ["Rh", "1f", 0.5, 0.5, 0], ["Pd", "1g", 0, 0.5, 0.5]], "relaxed_in": "r²SCAN", "starting_structure": "a calculated one from the Alexandria database"}, "ground_state": {"method": "r²SCAN", "program": "dft", "energy_above_hull_meV_per_atom": 50, "magnetic_order": "antiferromagnetic"}, "notes_on_the_results": {"notes": ["In the calculated order, spins are parallel out to 3.74 Å, and opposed in all of the Co–Co pairs at 3.82 Å and in none at 3.92 Å. The real crystal's pattern can be another.", "Spin–orbit coupling is added to the collinear state by second variation. In r²SCAN the spin moments within atomic spheres are Ta ±0.06, Co ±1.54 μB.", "The easiest direction is b. Spins along c cost 0.347 meV per magnetic atom more, and along a, the hardest, 0.405. The barrier between the first two is K = 0.99 MJ/m³, to within about 0.03 from the k-points and how they are summed.", "In meV per magnetic atom, the energy along c less that along b is made of +0.344 from spin–orbit coupling in second variation with smearing, +0.013 from removing the smearing and −0.010 from the dipolar fields between the atoms (without a sample's shape). Half the change in each element's spin–orbit energy is Ta +0.058, Co +0.116, Rh +0.042, Pd +0.090. That splits what two elements cause together equally between them, and would add up to the first part if second order were exact.", "Orbital moments are means over a site's atoms, projected on orthogonalised (Löwdin) atomic orbitals, in second variation, and positive where parallel to the atom's spin.", "The dipolar part is summed over the spin density of the run without spin–orbit coupling. It leaves out each atom's field on itself, taking an atom to be all the points that lie nearest to it.", "In its projected form, r²SCAN sees the spin density only along the direction that is being tested, so a tilt of the spins away from that direction has no exchange field.", "The finest k-mesh has 3,920 points. The directions' energies are summed on it by tetrahedra, which have no smearing but converge more slowly with the k-mesh. The density, the spin and orbital moments and the elements' shares have a Gaussian smearing of 0.1 eV. The PAW data and the cutoff, of 561 eV, are the defaults of the DFT code."]}, "run_times": {"this_property": ["r²SCAN single point (8 atoms, 490 k-points, spin-polarised): 49 s on 4 vCPUs (Intel Xeon).", "NumPy and SciPy, dipolar sum over the spin density: 4 s on 4 vCPUs (Intel Xeon).", "r²SCAN single point with force-theorem magnetic anisotropy, continued from the converged state (8 atoms, 490 k-points, 3,920-point k-mesh for the non-self-consistent bands, spin-polarised): 6.8 min on 4 vCPUs (Intel Xeon).", "Together these used 31 vCPU-minutes."]}}